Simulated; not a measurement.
{"formula": "Ca6Ga2N", "space_group": "Fm-3m", "property": "Bader charges", "method": {"name": "r²SCAN, with Bader's analysis of the density", "program": "our DFT code", "known_error": "In our tests on over 100 crystals, our DFT code's and VASP's mean charges of an element differed by 0.01 e in the median, and by about 0.3 e at most, in perchlorates, where our DFT code's match a calculation with all the electrons."}, "notes": ["A Bader charge is not an oxidation state: in a salt it's usually smaller, and in an alloy it also counts how the atoms share the space.", "Our own script averages the atoms' charges, and gives any maximum of the density on a bond between two like atoms of a non-metal or metalloid to those atoms.", "The remaining notes are on the crystal's structure and ground state.", "r²SCAN can give a metal moments that are too large, or that the real one lacks, and can choose the wrong order."], "caution": "Some of these results are doubtful; see the notes after them.", "values": {"mean_charges_e": null}, "structure": {"cell": {"a": 9.833}, "sites": [["Ca", "24e", 0.2393, 0, 0], ["Ga", "8c", 0.25, 0.25, 0.25], ["N", "4a", 0, 0, 0]], "relaxed_in": "r²SCAN", "starting_structure": "a calculated one from the Alexandria database"}, "ground_state": {"method": "r²SCAN", "program": "our DFT code", "energy_above_hull_meV_per_atom": 26, "magnetic_order": "ferromagnetic", "kind_of_order_is_decided_in_this_method": false}, "notes_on_the_results": {"notes": ["A run for this analysis departs from the ground state's: a moment differs by 0.16 μB. So one of the two isn't converged, or they are in different states. For that reason its figures, which follow, don't count as the crystal's values.", "Bader charges, in e, as each element's mean: Ca +1.24, Ga −2.43 and N −2.04.", "The density has maxima away from the nuclei, whose 0.54 electrons per formula unit belong to no atom.", "The atoms' regions have mean volumes, in Å³, of: Ca 17.0, Ga 54.3 and N 18.7. They leave out 4% of the cell, where the density is under 0.001 electrons per bohr³ or belongs to no atom.", "The remaining notes are on the crystal's structure and ground state.", "The magnetic order is undecided, since a rougher run with opposed spins, which are slight within the atomic spheres, ended near or below parallel spins and wasn't followed up."]}, "run_times": {"this_property": ["Our DFT code, r²SCAN single point with Bader charges (9 atoms, 7×7×7 k-mesh, spin-polarised): 1.9 min on 4 vCPUs (AMD EPYC)."]}}